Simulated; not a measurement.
{"series": "A free film of a compound in the phase polar orthorhombic (Pca2₁) with (010) faces, 6 layers of cations thick, at -1.5% biaxial strain, bare", "what_changes": "the compound", "about": "These values are gathered from the members' own records, and the series may have further members that aren't given here. A pair of members is compared in the methods that have both. The methods disagree on it if two put it in opposite orders, each by more than any stated margin, and it's otherwise too close to tell if one is within that margin. Signs are counted likewise. A percentage is null where the mean size is within the margin. Agreement between methods doesn't show that they're right.", "quantities": [{"quantity": "the film's energy over the compound's usual crystal, in meV per cation", "methods_and_checks": ["Single points, in VASP unless another code is named, on r²SCAN+rVV10 structures that the learned potential PET-MAD searched, at 0 K with static nuclei. One-shot HSE06 is HSE06's energy and levels on r²SCAN+rVV10's orbitals, without self-consistency. r²SCAN+rVV10's bare surface energies, as means over Wulff shapes, against 17 measured on oxides, nearly all by calorimetry on powders: 28% off on average (our mark is 25%), and 7 are too large in size; the changes between them are 79% off (mark 50%), and 37 of 49 go the right way. This missed our marks. The measurements disagree too: monoclinic ZrO2 has 3.45 J/m² by its heat of solution (Radha et al., 2009), and 1.93 by that of adsorbing water (Drazin and Castro, 2015). r²SCAN+rVV10's shifts of the outer atoms, against 18 from diffraction on TiO2, Al2O3, MgO and ZnO: 64% off on average (our mark is 40%), and 12 are too large in size; 16 of 18 have the right sign. This missed our marks. A search with twice the effort, from another seed, found a lower form, by over 0.02 J/m², in 0 of 40 bare films that keep their phase. The largest gain was 0.00 J/m², or 0% of their mean surface energy. The records give the forms so found, but a film with no such start may have missed as much."], "members": [{"member": "HfO2", "note": "A film that we count as having left this phase is 0.48 J/m² lower in r²SCAN+rVV10. Any faces with which it leaves its phase are passed over, so its faces needn't be those that it has at other thicknesses. It lies on another cut of the crystal than the one that breaks the fewest bonds, on which it ended higher or left its phase. Like films may lie on either cut, and a difference between them can be mainly due to that. Though it passes our marks, it may lie between the polar and antipolar phases, so its energy and stress aren't counted as its faces' own.", "r²SCAN+rVV10": 687.5, "r²SCAN": 628.4, "PBEsol": 599.2, "LDA": 660.0, "one-shot HSE06": 589.9, "HSE06": 588.5}, {"member": "ZrO2", "note": "A film that we count as having left this phase is 0.42 J/m² lower in r²SCAN+rVV10. Any faces with which it leaves its phase are passed over, so its faces needn't be those that it has at other thicknesses. It lies on another cut of the crystal than the one that breaks the fewest bonds, on which it ended higher or left its phase. Like films may lie on either cut, and a difference between them can be mainly due to that. Though it passes our marks, it may lie between the polar and antipolar phases, so its energy and stress aren't counted as its faces' own.", "r²SCAN+rVV10": 618.6, "r²SCAN": 563.7, "PBEsol": 543.5, "LDA": 605.8, "one-shot HSE06": 539.0, "HSE06": 538.9}, {"member": "Hf0.5Zr0.5O2", "note": "A film that we count as having left this phase is 0.46 J/m² lower in r²SCAN+rVV10. Any faces with which it leaves its phase are passed over, so its faces needn't be those that it has at other thicknesses. It lies on another cut of the crystal than the one that breaks the fewest bonds, on which it ended higher or left its phase. Like films may lie on either cut, and a difference between them can be mainly due to that. Though it passes our marks, it may lie between the polar and antipolar phases, so its energy and stress aren't counted as its faces' own.", "r²SCAN+rVV10": 646.2, "r²SCAN": 588.9, "PBEsol": 565.3, "LDA": 628.8, "one-shot HSE06": 559.1, "HSE06": 558.8}], "agreement": {"margin": 3.0, "all methods": {"on_each_member's_sign": {"agree": 3, "disagree": 0}, "on_each_pair's_order": {"agree": 3, "disagree": 0}}, "r²SCAN against r²SCAN+rVV10": {"on_each_member's_sign": {"agree": 3, "disagree": 0}, "on_each_pair's_order": {"agree": 3, "disagree": 0}, "mean_difference": -57.1, "mean_absolute_difference_as_percent_of_the_mean_size": 8.8, "mean_absolute_difference_in_changes_between_members_as_percent_of_their_mean_size": 6.1}, "PBEsol against r²SCAN+rVV10": {"on_each_member's_sign": {"agree": 3, "disagree": 0}, "on_each_pair's_order": {"agree": 3, "disagree": 0}, "mean_difference": -81.4, "mean_absolute_difference_as_percent_of_the_mean_size": 12.5, "mean_absolute_difference_in_changes_between_members_as_percent_of_their_mean_size": 19.2}, "LDA against r²SCAN+rVV10": {"on_each_member's_sign": {"agree": 3, "disagree": 0}, "on_each_pair's_order": {"agree": 3, "disagree": 0}, "mean_difference": -19.2, "mean_absolute_difference_as_percent_of_the_mean_size": 3.0, "mean_absolute_difference_in_changes_between_members_as_percent_of_their_mean_size": 21.3}, "one-shot HSE06 against r²SCAN+rVV10": {"on_each_member's_sign": {"agree": 3, "disagree": 0}, "on_each_pair's_order": {"agree": 3, "disagree": 0}, "mean_difference": -88.1, "mean_absolute_difference_as_percent_of_the_mean_size": 13.5, "mean_absolute_difference_in_changes_between_members_as_percent_of_their_mean_size": 26.1}, "HSE06 against r²SCAN+rVV10": {"on_each_member's_sign": {"agree": 3, "disagree": 0}, "on_each_pair's_order": {"agree": 3, "disagree": 0}, "mean_difference": -88.7, "mean_absolute_difference_as_percent_of_the_mean_size": 13.6, "mean_absolute_difference_in_changes_between_members_as_percent_of_their_mean_size": 28.0}}}, {"quantity": "the film's gap, in eV", "methods_and_checks": ["Single points, in VASP unless another code is named, on r²SCAN+rVV10 structures that the learned potential PET-MAD searched, at 0 K with static nuclei. One-shot HSE06 is HSE06's energy and levels on r²SCAN+rVV10's orbitals, without self-consistency. The crystals' ionisation energies in HSE06, one-shot or self-consistent, against 9 from photoemission on oxides and GaN: 7% off on average (our mark is 10%), and 3 are too large in size; the changes between them are 71% off (mark 50%), and 24 of 27 go the right way. This missed our marks. A search with twice the effort, from another seed, found a lower form, by over 0.02 J/m², in 0 of 40 bare films that keep their phase. The largest gain was 0.00 J/m², or 0% of their mean surface energy. The records give the forms so found, but a film with no such start may have missed as much. One-shot gaps are wider than self-consistent ones by 10% in TiO2, 32% in CeO2, and within 5% of them in our other compounds that had both."], "members": [{"member": "HfO2", "note": "A film that we count as having left this phase is 0.48 J/m² lower in r²SCAN+rVV10. Any faces with which it leaves its phase are passed over, so its faces needn't be those that it has at other thicknesses. It lies on another cut of the crystal than the one that breaks the fewest bonds, on which it ended higher or left its phase. Like films may lie on either cut, and a difference between them can be mainly due to that. Though it passes our marks, it may lie between the polar and antipolar phases, so its energy and stress aren't counted as its faces' own.", "r²SCAN+rVV10": 4.15, "one-shot HSE06": 5.4, "HSE06": 5.27}, {"member": "ZrO2", "note": "A film that we count as having left this phase is 0.42 J/m² lower in r²SCAN+rVV10. Any faces with which it leaves its phase are passed over, so its faces needn't be those that it has at other thicknesses. It lies on another cut of the crystal than the one that breaks the fewest bonds, on which it ended higher or left its phase. Like films may lie on either cut, and a difference between them can be mainly due to that. Though it passes our marks, it may lie between the polar and antipolar phases, so its energy and stress aren't counted as its faces' own.", "r²SCAN+rVV10": 3.86, "one-shot HSE06": 5.07, "HSE06": 4.96}, {"member": "Hf0.5Zr0.5O2", "note": "A film that we count as having left this phase is 0.46 J/m² lower in r²SCAN+rVV10. Any faces with which it leaves its phase are passed over, so its faces needn't be those that it has at other thicknesses. It lies on another cut of the crystal than the one that breaks the fewest bonds, on which it ended higher or left its phase. Like films may lie on either cut, and a difference between them can be mainly due to that. Though it passes our marks, it may lie between the polar and antipolar phases, so its energy and stress aren't counted as its faces' own.", "r²SCAN+rVV10": 4.01, "one-shot HSE06": 5.24, "HSE06": 5.12}], "agreement": {"margin": 0.05, "all methods": {"on_each_member's_sign": {"agree": 3, "disagree": 0}, "on_each_pair's_order": {"agree": 3, "disagree": 0}}, "one-shot HSE06 against r²SCAN+rVV10": {"on_each_member's_sign": {"agree": 3, "disagree": 0}, "on_each_pair's_order": {"agree": 3, "disagree": 0}, "mean_difference": 1.23, "mean_absolute_difference_as_percent_of_the_mean_size": 30.7, "mean_absolute_difference_in_changes_between_members_as_percent_of_their_mean_size": 13.8}, "HSE06 against r²SCAN+rVV10": {"on_each_member's_sign": {"agree": 3, "disagree": 0}, "on_each_pair's_order": {"agree": 3, "disagree": 0}, "mean_difference": 1.11, "mean_absolute_difference_as_percent_of_the_mean_size": 27.7, "mean_absolute_difference_in_changes_between_members_as_percent_of_their_mean_size": 6.9}}}]}